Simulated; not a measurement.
{"formula": "Cs2BaIn2Br6", "space_group": "C2/m", "property": "spin–orbit splittings at the band edges", "method": {"name": "r²SCAN with spin–orbit coupling", "program": "dft", "known_error": "In our tests on 11 semiconductors with no atom heavier than tellurium, r²SCAN's split-off energies were typically 5% under the measured ones (in Carrier and Wei, arXiv:cond-mat/0403409), while its gaps are usually too narrow, and its spin splittings have had only one test against measurement (Sakano et al., arXiv:1205.3005)."}, "notes": ["The bands, and so the gap, were made self-consistent with spin–orbit coupling, with no atom moved.", "The crystal has an inversion, which with time reversal keeps every level twofold, so no band's spins are split.", "The remaining notes are on the crystal's structure and ground state.", "The gap of a halide in r²SCAN+rVV10 is typically 25 to 35% too narrow, by our tests."], "values": {"r²SCAN_gap_without_the_coupling_eV": 2.92, "r²SCAN_gap_with_the_coupling_eV": 2.89, "valence_top_at": "Γ", "conduction_bottom_at": "Γ", "valence_spin_splitting_meV": 0, "valence_spin_splitting_coefficient_α_eV_Å": 0, "conduction_spin_splitting_meV": 0, "conduction_spin_splitting_coefficient_α_eV_Å": 0}, "structure": {"cell": {"a": 15.737, "b": 8.046, "c": 7.987, "beta": 108.68}, "sites": [["Cs", "4i", 0.2756, 0, 0.7967], ["Ba", "2a", 0, 0, 0], ["In", "4i", 0.3932, 0, 0.4342], ["Br", "4i", 0.1928, 0, 0.305], ["Br", "8j", 0.0967, 0.2603, 0.8232]], "relaxed_in": "r²SCAN+rVV10", "starting_structure": "a calculated one from the Alexandria database"}, "ground_state": {"method": "r²SCAN+rVV10", "program": "dft", "energy_above_hull_meV_per_atom": 109, "magnetic_order": "none"}, "notes_on_the_results": {"notes": ["Without the coupling, neither edge is a threefold level that lies clear of the other bands, so no split-off energy is given."]}, "run_times": {"this_property": ["r²SCAN single point, 2 runs (11 atoms): 11 s (24 k-points) and 19 s (84 k-points) on 4 vCPUs (Intel Xeon).", "r²SCAN single point with band energies (11 atoms, 24 k-points, bands at 76 k-points): 16 s on 16 vCPUs (Intel Xeon).", "r²SCAN single point with band energies (11 atoms, 24 k-points, bands at 22 k-points): 14 s on 4 vCPUs (Intel Xeon).", "r²SCAN+SOC single point with band energies (11 atoms, 24 k-points, with a search for the band edges over many further k-points): 27 s on 16 vCPUs (Intel Xeon).", "Together these used 14 vCPU-minutes."]}}